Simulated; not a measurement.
{"formula": "Na2Hg(CO3)2", "space_group": "R-3", "property": "spin–orbit splittings at the band edges", "method": {"name": "r²SCAN with spin–orbit coupling", "program": "dft", "known_error": "In our tests on 11 semiconductors with no atom heavier than tellurium, r²SCAN's split-off energies were typically 5% under the measured ones (in Carrier and Wei, arXiv:cond-mat/0403409), while its gaps are usually too narrow, and its spin splittings have had only one test against measurement (Sakano et al., arXiv:1205.3005)."}, "notes": ["The bands, and so the gap, were made self-consistent with spin–orbit coupling, with no atom moved.", "The crystal has an inversion, which with time reversal keeps every level twofold, so no band's spins are split.", "Coordinates of k are in the reciprocal axes of the conventional cell.", "The remaining notes are on the crystal's structure and ground state.", "The gap in r²SCAN is typically 20 to 30% too narrow, by our tests."], "structure": {"cell": {"a": 5.052, "c": 17.712}, "sites": [["Na", "6c", 0, 0, 0.1851], ["Hg", "3a", 0, 0, 0], ["C", "6c", 0, 0, 0.4177], ["O", "18f", 0.0284, 0.2682, 0.5809]], "relaxed_in": "r²SCAN", "starting_structure": "a calculated one, made by putting other elements into a structure from the Materials Project or the Crystallography Open Database and relaxing it with the learned potential PET-OMat"}, "values": {"r²SCAN_gap_without_the_coupling_eV": 2.18, "r²SCAN_gap_with_the_coupling_eV": 2.17, "valence_top_at": "zone-boundary point k = (0, 0.5, 1)", "conduction_bottom_at": "Γ", "valence_spin_splitting_meV": 0, "valence_spin_splitting_coefficient_α_eV_Å": 0, "conduction_spin_splitting_meV": 0, "conduction_spin_splitting_coefficient_α_eV_Å": 0}, "ground_state": {"method": "r²SCAN", "program": "dft", "energy_above_hull_meV_per_atom": 15, "magnetic_order": "none"}, "notes_on_the_results": {"notes": ["Without the coupling, neither edge is a threefold level that lies clear of the other bands, so no split-off energy is given.", "The remaining notes are on the crystal's structure and ground state.", "The crystal lies 15 meV per atom above another structure of this formula, one built by analogy with a form of Na₂CuC₂O₆, in space group P2_1/c."]}, "run_times": {"this_property": ["r²SCAN+SOC single point with band energies (11 atoms, 81 k-points, with a search for the band edges over many further k-points): 6 s on 16 vCPUs (AMD EPYC)."]}}